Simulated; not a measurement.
{"formula": "HgIn4Br4", "space_group": "C2/m", "property": "spin–orbit splittings at the band edges", "method": {"name": "r²SCAN with spin–orbit coupling", "program": "dft", "known_error": "In our tests on 11 semiconductors with no atom heavier than tellurium, r²SCAN's split-off energies were typically 5% under the measured ones (in Carrier and Wei, arXiv:cond-mat/0403409), while its gaps are usually too narrow, and its spin splittings have had only one test against measurement (Sakano et al., arXiv:1205.3005)."}, "notes": ["The bands, and so the gap, were made self-consistent with spin–orbit coupling, with no atom moved.", "The crystal has an inversion, which with time reversal keeps every level twofold, so no band's spins are split.", "Coordinates of k are in the reciprocal axes of the conventional cell.", "The remaining notes are on the crystal's structure and ground state.", "The gap in r²SCAN+rVV10 is typically 20 to 30% too narrow, by our tests."], "caution": "The crystal's structure or ground state is in some doubt; see the notes after the results.", "values": {"r²SCAN_gap_without_the_coupling_eV": 1.37, "r²SCAN_gap_with_the_coupling_eV": 1.31, "valence_top_at": "near k = (0, 0.5, 0)", "conduction_bottom_at": "near k = (0.3, 0.4, 0.18)", "valence_spin_splitting_meV": 0, "valence_spin_splitting_coefficient_α_eV_Å": 0, "conduction_spin_splitting_meV": 0, "conduction_spin_splitting_coefficient_α_eV_Å": 0}, "structure": {"cell": {"a": 13.72, "b": 6.222, "c": 9.308, "beta": 130.37}, "sites": [["Hg", "2a", 0, 0, 0], ["In", "4i", 0.1217, 0, 0.4105], ["In", "4i", 0.2999, 0, 0.2204], ["Br", "4i", 0.1683, 0, 0.7919], ["Br", "4i", 0.4563, 0, 0.7036]], "relaxed_in": "r²SCAN+rVV10", "starting_structure": "a calculated one from the Alexandria database"}, "ground_state": {"method": "r²SCAN+rVV10", "program": "dft", "energy_above_hull_meV_per_atom": 84, "magnetic_order": "none"}, "notes_on_the_results": {"notes": ["Without the coupling, neither edge is a threefold level that lies clear of the other bands, so no split-off energy is given.", "The remaining notes are on the crystal's structure and ground state.", "The crystal's relaxation moved far from the starting structure."]}, "run_times": {"this_property": ["r²SCAN single point, 2 runs (9 atoms): 9 s (36 k-points) and 30 s (144 k-points) on 4 vCPUs (Intel Xeon).", "r²SCAN single point with band energies, 2 runs (9 atoms, 36 k-points): 9 s (bands at 77 k-points) and 12 s (bands at 85 k-points) on 16 vCPUs.", "r²SCAN single point with band energies, 3 runs (9 atoms, 36 k-points): from 14 s (bands at 15 k-points) to 35 s (bands at 60 k-points) on 4 vCPUs (Intel Xeon), summing to 66 s.", "r²SCAN+SOC single point with band energies (9 atoms, 36 k-points, with a search for the band edges over many further k-points): 16 s on 16 vCPUs (Intel Xeon).", "Together these used 17 vCPU-minutes."]}}